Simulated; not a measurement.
{"formula": "Ba2Ca(PO4)2", "space_group": "C2/m", "property": "relaxed structure and formation energy", "method": {"name": "r²SCAN", "program": "dft", "known_error": "On oxides and halides in our tests, it missed measured formation enthalpies by 0.07 eV per atom and volumes by 1% on average. Its competing phases and elements may have used any of our builds. Put on one zero, their energies agreed within 0.13 meV per atom in nine of ten, but about one magnetic run in fifty ended in another state."}, "notes": ["A learned potential took the relaxation's first steps, and DFT finished it. No distortion of lower symmetry was looked for, except any that an order of spins or orbitals brings, so the crystal may be unstable against one.", "The hull is built from a list of measured and predicted phases of these elements, in the same method. Most of those were relaxed by a learned potential and then loosely by DFT, which in a few left the potential's cell as it was.", "A label such as O1 counts that element's sites, in the structure's order.", "The formation energy is relative to bcc Ba, fcc Ca, black P (measured enthalpies usually start from red P or else from white P, which lies higher) and O₂ molecules.", "Our list of phases has no other structure of this formula, so none was compared.", "The gap in r²SCAN is typically 20 to 30% too narrow, by our tests."], "caution": "Some of these results are doubtful; see the notes after them.", "values": {"formation_energy_eV_per_atom": -3.087, "energy_above_hull_meV_per_atom": 60, "cohesive_energy_eV_per_atom": 5.83, "band_gap_eV": 4.47, "gap_is_direct": false, "least_direct_gap_eV": 4.57, "density_g_per_cm3": 3.76, "volume_Å3_per_atom": 17.13, "magnetic_order": "none", "dimensions_of_bonding": 3, "is_polar": false, "nearest_neighbours_Å": {"P–O": 1.54, "Ca–O": 2.24, "Ba–O": 2.75}, "neighbours": {"Ba": "9 O at 2.75 to 2.92 Å", "Ca": "4 O at 2.24 Å [CaO₄ square, angles 82 to 98°]", "P": "4 O (2 at 1.54 and 2 at 1.55 Å)", "O1": "1 P at 1.54 Å and 3 Ba (1 at 2.86 and 2 at 2.92 Å)", "O2": "1 P at 1.54 Å and 2 Ba at 2.75 and 2.76 Å", "O3": "1 P at 1.55 Å, 1 Ca at 2.24 Å and 2 Ba at 2.81 and 2.87 Å"}, "lowest_mixture_of_other_formulas": [{"formula": "Ba3(PO4)2", "space_group": "R-3m", "share_of_atoms": 0.667, "formation_energy_eV_per_atom": -3.151, "structure_is_from": "the Materials Project"}, {"formula": "Ca3(PO4)2", "space_group": "R3", "share_of_atoms": 0.333, "formation_energy_eV_per_atom": -3.138, "structure_is_from": "the Materials Project"}], "energy_above_that_mixture_meV_per_atom": 60}, "structure": {"cell": {"a": 12.39, "b": 5.45, "c": 6.821, "beta": 104.79}, "sites": [["Ba", "4i", 0.3267, 0, 0.287], ["Ca", "2a", 0, 0, 0], ["P", "4i", 0.3517, 0, 0.7916], ["O", "4i", 0.2373, 0, 0.6348], ["O", "4i", 0.4473, 0, 0.6856], ["O", "8j", 0.141, 0.2702, 0.0716]], "relaxed_in": "r²SCAN", "before_relaxation": {"source": "a calculated one, made by putting other elements into a structure from the Materials Project or the Crystallography Open Database and relaxing it with the learned potential PET-OMat", "space_group": "C2/m", "cell": {"a": 12.542, "b": 5.508, "c": 6.905, "beta": 104.87}, "sites": [["Ba", "4i", 0.3264, 0, 0.2864], ["Ca", "2a", 0, 0, 0], ["P", "4i", 0.3524, 0, 0.7908], ["O", "4i", 0.2379, 0, 0.6358], ["O", "4i", 0.4472, 0, 0.684], ["O", "8j", 0.1398, 0.2704, 0.0724]]}}, "notes_on_the_results": {"notes": ["In a separate calculation of its elastic constants at 0 K, a strain lowered the structure's energy, so it came out mechanically unstable. These values are for it undistorted.", "Through its 9 O, Ba shares edges with 5 Ba, 1 Ca and 4 P, and corners with 2 Ba, 2 Ca and 1 P. Through its 4 O, Ca shares edges with 2 Ba, and corners with 4 Ba and 4 P. Through its 4 O, P shares edges with 4 Ba, and corners with 1 Ba and 2 Ca.", "No moments survive from a start with parallel spins.", "The band gap is indirect, from the zone-boundary point k = (0.5, 0.5, −0.5) to Γ. The least direct gap lies at Γ. Here k is in the reciprocal axes of the conventional cell."]}, "run_times": {"relaxation_and_ground_state": ["The learned potential PET-MAD, first guess at the structure, which DFT may not use (13 atoms): 14 s on 4 vCPUs (AMD EPYC).", "r²SCAN single point, 2 runs (13 atoms): 13 s (48 k-points, spin-polarised) and 18 s (192 k-points) on 4 vCPUs (AMD EPYC).", "r²SCAN relaxation (13 atoms, 48 k-points, 5 steps): 8 s on 16 vCPUs (AMD EPYC).", "r²SCAN single point with band energies (13 atoms, 48 k-points, bands at 88 k-points): 15 s on 16 vCPUs (AMD EPYC).", "r²SCAN single point with band energies, 2 runs (13 atoms, 48 k-points): 12 s (bands at 28 k-points) and 12 s (bands at 15 k-points) on 4 vCPUs (AMD EPYC).", "Together these used 11 vCPU-minutes."]}}